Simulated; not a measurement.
{"formula": "HfNbB4", "space_group": "Immm", "property": "Bader charges", "method": {"name": "r²SCAN, with Bader's analysis of the density", "program": "our DFT code", "known_error": "In our tests on over 100 crystals, our DFT code's and VASP's mean charges of an element differed by 0.01 e in the median, and by about 0.3 e at most, in perchlorates, where our DFT code's match a calculation with all the electrons."}, "notes": ["A Bader charge is not an oxidation state: in a salt it's usually smaller, and in an alloy it also counts how the atoms share the space.", "Our own script averages the atoms' charges, and gives any maximum of the density on a bond between two like atoms of a non-metal or metalloid to those atoms.", "Electrons between the atoms, as in an electride, count as an atom's unless the density has a maximum there.", "The values leave out spin–orbit coupling."], "values": {"mean_charges_e": {"Hf": 1.72, "Nb": 1.37, "B": -0.77}, "mean_basin_volumes_Å3": {"Hf": 11.0, "Nb": 11.9, "B": 8.6}}, "structure": {"cell": {"a": 3.123, "b": 5.393, "c": 6.796}, "sites": [["Hf", "2a", 0, 0, 0], ["Nb", "2c", 0.5, 0.5, 0], ["B", "8l", 0, 0.3337, 0.2499]], "relaxed_in": "r²SCAN", "starting_structure": "a calculated one from the Materials Project"}, "ground_state": {"method": "r²SCAN", "program": "our DFT code", "energy_above_hull_meV_per_atom": 0, "magnetic_order": "none"}, "run_times": {"this_property": ["Our DFT code, r²SCAN single point with Bader charges (6 atoms, 1,728 k-points): 18 s on 4 vCPUs (AMD EPYC)."]}}